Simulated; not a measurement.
{"film": "amorphous InGaZnO₄ of low density (5.24 g/cm³)", "defect": "an oxygen vacancy", "method": "Plane-wave PAW DFT in VASP 6.6.1, with the potentials In_d, Ga_d_GW, Zn, O and H, at 450 eV, in a periodic amorphous cell of about 72 metal atoms, made self-consistent at the one k-point (¼, ¼, ¼). Each run begins with a rough one in PBEsol, which in a charged cell gives a BRMIX warning, as it starts from neutral atoms. Every run is a single point at a structure that r²SCAN relaxed in our DFT code, in a cell that a learned potential had quenched. A defect's structure is a minimum from a search about one site. It needn't be the lowest there, nor its charge the stable one. The cell has one defect for about 100 O, and a uniform background cancels any charge. Its O are matched to the perfect film's by the least movement, which also names any vacant site, and a distance from the defect is from the nearest of that site and its H. r²SCAN and LAK are meta-GGAs, and HSE06 is a screened hybrid. A shift is a core electron's binding energy, as XPS sees it, less its element's mean in the perfect cell. An initial-state shift has no hole, and is that of the depth of r²SCAN's 1s level, for the metals too. A shift with the hole comes from the cost in total energy of taking an electron from one atom's O 1s, In 3d, Ga 2p or Zn 2p shell and out of the cell, while the valence electrons relax, without spin, and the atoms and the other core electrons are held. That cost less the 1s level's depth is set against its mean over eight O, or two atoms of that metal, drawn at random from the perfect cell, and the difference is added to the initial-state shift. A defect's cell is aligned with the perfect one on the levels of the half of the atoms that lie furthest from the defect. The atoms described are any hydroxyl's O, the nearest metal to any H on metal and, where electrons are trapped, the nearby metal or pair of metals whose spheres gain most s electrons in r²SCAN. Beside an H, those must also match the metals that hold the electrons in our DFT code. If that leaves no O or no metal, the most changed one is added, which is that within 4 Å whose 1s level the defect moves most, up or down. In, Ga and Zn count as bonded to O within 2.65, 2.35 and 2.5 Å, and to H within 2.45, 2.2 and 2.25, and H to O within 1.3.", "film's_making": "The film is modelled by 8 cubic, periodic and stoichiometric cells of 168 atoms, with no surface and no hydrogen of their own. A learned potential cooled each from a melt, at 10 K/ps from 1,900 to 700 K, in a swollen box that it then released, which left it less dense, with wider voids. r²SCAN relaxed the cells to zero pressure, though a cube keeps a shear stress of about 1 GPa, and aged them: it put a vacancy (neutral, and +2) or a proton at each O, or a hydride beside each metal atom, relaxed, undid that and relaxed again, and kept any form that was over 0.04 eV lower with no O–O or metal–metal bond. A wider search can still find lower ones. A sputtered or ALD film isn't made so, and its structure may differ.", "known_errors": "An initial-state shift can have the wrong sign beside a defect: in our first 450 or so defects, r²SCAN's hole added 0.4 to 1.0 eV at a hydroxyl, and took 0.3 to 1.0 eV from a metal with trapped electrons, 0.2 ± 0.1 from a hydride's metal and 0.1 ± 0.2 from an O beside a vacancy. Beside a charged defect that was alone, with no free carriers, the shifts would be roughly 0.2 eV higher for each positive charge and lower for each negative one, which can be 100% of them, and that isn't added. The few drawn atoms leave the zero of the shifts with a hole unsure by about 0.04 eV, or 8% of a shift of 0.5 eV. In five defects' cells, a cutoff of 600 eV or four k-points moved r²SCAN's shifts by at most 0.01 eV, or 2% of their mean size. Between gases, such shifts were within about 5% of those of PySCF with all electrons, though each metal had only two or three gases. No larger cell was tried, and no second code has repeated a film.", "lab_check": "Against hydroxyls' measured O 1s shifts in eight crystalline hydroxides and oxyhydroxides, r²SCAN's were 14% (0.16 eV) off on average, mostly too small, which passes our bar of 25%. LAK's and HSE06's were 12% off. In amorphous InGaZnO₄, ZnGa₂O₄ and ZnAl₂O₄, seven separations of O 1s from a metal's line, less the same in that metal's own oxide, were 92% (0.23 eV) off in r²SCAN, which misses that bar, though the sources themselves scatter by 0.1 to 0.3 eV. The shifts of metal–metal bonds in GaSe and InSe had the right sign and were 33% too small, but are too few for a test. No shift at a vacancy or a hydride was checked.", "series": "XPS shifts: oxygen vacancies in amorphous InGaZnO₄ of low density (5.24 g/cm³)", "cell": {"name": "cell 7, site 163", "atoms_with_no_defect": "In24 Ga24 Zn24 O96", "side_Å": 13.43, "film's_density_g/cm³": 5.24}, "charge": "0", "metals_about_the_vacant_site_in_the_perfect_film": "In2Zn", "atoms_within_4_Å_of_the_defect_or_described_below,_by_their_numbers_in_this_cell,_xyz_in_Å": "the vacant site: 0.00 0.00 0.00; In 21: -1.10 0.43 1.36; Zn 61: -1.83 -0.12 -1.01; O 126: 0.28 -0.98 2.09; In 3: 1.55 -1.84 0.69; O 154: 2.70 -0.74 -0.51; O 132: -0.66 2.56 1.12; Ga 43: 2.26 -0.04 -2.14; O 113: -1.73 -1.05 -2.71; O 90: 1.04 -1.03 -3.07; O 82: -2.62 1.54 -1.58; O 92: 2.12 1.76 -2.08; Ga 38: 0.74 3.51 0.43; O 147: 0.56 -3.62 0.30; O 124: 2.45 2.96 0.63; O 79: -2.09 1.10 3.11", "about_this_form": ["The perfect film here is a lower form of the cell, to which the search for this defect led, though the drawn atoms are the first form's."], "atoms": [{"line": "O 1s of atom 154", "is": "the most changed O within 4 Å", "neighbours_(and_how_many_O_each_metal_has)": "Ga at 1.83 Å (4 O), In at 1.99 Å (4 O), Zn at 2.04 Å (4 O)", "from_the_defect_Å": 2.85, "in_the_perfect_film": "Ga at 1.83 Å (4 O), Zn at 1.99 Å (4 O), In at 2.04 Å (5 O)", "moved_from_there_Å": 0.22, "initial-state_shift_in_r²SCAN_eV": 0.03, "of_which_the_change_from_the_perfect_film_eV": 0.44, "shift_with_the_hole_eV": {"r²SCAN": -0.12, "LAK": -0.13, "HSE06": -0.13}}, {"line": "In 3d of atom 21", "is": "a metal with a share of the trapped electrons", "neighbours": "O at 2.10, 2.12 and 2.19 Å; nearest metal Zn at 2.53 Å", "from_the_defect_Å": 1.8, "in_the_perfect_film": "O at 2.12, 2.13, 2.13, 2.13 and 2.21 Å; nearest metal In at 3.21 Å", "moved_from_there_Å": 1.05, "s_electrons_gained_in_r²SCAN": 0.16, "initial-state_shift_in_r²SCAN_eV": 0.49, "of_which_the_change_from_the_perfect_film_eV": 0.23, "shift_with_the_hole_eV": {"r²SCAN": 0.09, "LAK": 0.08, "HSE06": 0.06}}, {"line": "Zn 2p of atom 61", "is": "a metal with a share of the trapped electrons", "neighbours": "O at 1.92 and 1.95 Å; nearest metal In at 2.53 Å", "from_the_defect_Å": 2.09, "in_the_perfect_film": "O at 1.84, 1.90 and 1.95 Å; nearest metal In at 3.11 Å", "moved_from_there_Å": 0.65, "s_electrons_gained_in_r²SCAN": 0.08, "initial-state_shift_in_r²SCAN_eV": 1.33, "of_which_the_change_from_the_perfect_film_eV": 0.75, "shift_with_the_hole_eV": {"r²SCAN": 0.64, "LAK": 0.6, "HSE06": 0.6}}], "other_atoms_within_4_Å": {"columns": "the atom (and its neighbours), its distance from the defect in Å, its initial-state shift in r²SCAN, and the change in that from the perfect film, in eV", "rows": ["O 126 (In3, was In4) 2.33 0.21 0.14", "In 3 (4 O, was 5 O) 2.50 0.22 0.25", "O 132 (In2Ga) 2.87 0.11 -0.11", "Ga 43 (4 O) 3.11 -0.45 0.18", "O 113 (In2Zn2) 3.38 0.42 0.14", "O 90 (InGaZn) 3.40 -0.49 0.20", "O 82 (GaZn2) 3.43 -0.41 -0.03", "O 92 (In2Ga) 3.46 -0.18 0.14", "Ga 38 (4 O) 3.61 0.16 0.00", "O 147 (In2Zn, was In2Zn2) 3.67 0.15 -0.18", "O 124 (InGa2) 3.89 0.13 -0.07", "O 79 (In3Ga) 3.91 0.39 0.06"]}, "initial-state_shifts_in_r²SCAN_of_the_cell's_95_O": {"mean_change_from_the_perfect_film_of_the_10_within_4_Å_eV": 0.07, "greatest_eV": {"here": 1.37, "at_the_same_sites_in_the_perfect_film": 1.35}, "number_over_+0.8_eV": {"here": 2, "at_the_same_sites_in_the_perfect_film": 2}}, "mean_seconds_for_one_hole_on_16_vCPUs,_with_the_last_two_starting_from_r²SCAN's_orbitals": {"the start in PBEsol": 235, "r²SCAN": 435, "LAK": 551, "HSE06": 2459}, "run_times": ["r²SCAN ground state, with core levels and field gradients, in VASP, 2 runs (167 to 168 atoms): 668 to 784 s each on 16 vCPUs (AMD EPYC, Intel Xeon).", "single points with a core hole in r²SCAN, then LAK, then HSE06, in VASP, 3 runs (167 atoms): 3,122 to 4,146 s each on 16 vCPUs (AMD EPYC, Intel Xeon).", "LAK ground state, with core levels and field gradients, in VASP (167 atoms): 900 s on 16 vCPUs (Intel Xeon).", "HSE06 ground state, with core levels and field gradients, in VASP (167 atoms): 3,852 s on 16 vCPUs (Intel Xeon)."]}